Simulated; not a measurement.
{"formula": "PtAlIrO6", "space_group": "P-31c", "property": "relaxed structure and formation energy", "method": {"name": "r²SCAN", "program": "Our DFT code, and our DFT code for spin–orbit coupling, in r²SCAN's locally collinear form", "known_error": "On oxides and halides in our tests, it missed measured formation enthalpies by 0.07 eV per atom and volumes by 1% on average. Its competing phases and elements may have used any of our builds. Put on one zero, their energies agreed within 0.13 meV per atom in nine of ten, but about one magnetic run in fifty ended in another state."}, "notes": ["A learned potential took the relaxation's first steps, and DFT finished it. No distortion of lower symmetry was looked for, except any that an order of spins or orbitals brings, so the crystal may be unstable against one.", "The values with spin–orbit coupling rest on a further run, with no atom moved and the spins started along c. All the others leave it out. In our tests on six compounds, our DFT code and VASP differed by 0.01 eV per atom on average in the coupling's effect on the formation energy.", "The hull is built from a list of measured and predicted phases of these elements, in the same method. Most of those were relaxed by a learned potential and then loosely by DFT, which in a few left the potential's cell as it was.", "In our tests the cohesive energies of 22 transition metals missed by 0.4 eV per atom on average, and a compound carries its elements' errors in proportion.", "The states at the Fermi level are averaged over about 0.1 eV.", "The formation energy is relative to fcc Pt, fcc Al, fcc Ir and O₂ molecules.", "Our list of phases has no other structure of this formula, so none was compared.", "Without a U, r²SCAN can turn an insulating oxide or halide with moments into a metal.", "The magnetic orders were compared without spin–orbit coupling, which is strong on Ir, and can change which is lowest.", "r²SCAN can give a metal moments that are too large, or that the real one lacks, and can choose the wrong order."], "caution": "Some of these results are doubtful; see the notes after them.", "values": {"formation_energy_eV_per_atom": -1.377, "energy_above_hull_meV_per_atom": 84, "cohesive_energy_eV_per_atom": 5.09, "band_gap_eV": 0.0, "states_at_fermi_level_per_eV_per_atom": 0.33, "unenhanced_sommerfeld_coefficient_mJ_per_K2_per_mol_of_atoms": 0.79, "density_g_per_cm3": 9.48, "volume_Å3_per_atom": 9.93, "magnetic_order": "ferromagnetic", "kind_of_order_is_decided_in_this_method": true, "net_moment_μB_per_formula_unit": 2.0, "formation_energy_with_spin_orbit_eV_per_atom": -1.403, "band_gap_with_spin_orbit_eV": 0.0, "states_at_fermi_level_with_spin_orbit_per_eV_per_atom": 0.25, "dimensions_of_bonding": 3, "is_polar": false, "nearest_neighbours_Å": {"Al–O": 1.88, "Ir–O": 1.95, "Pt–O": 2.02}, "neighbours": {"Pt": "6 O at 2.02 Å [PtO₆ octahedron, angles 86 to 94°]", "Al": "6 O at 1.88 Å [AlO₆ octahedron, angles 86 to 93°]", "Ir": "6 O at 1.95 Å [IrO₆ octahedron, angles 82 to 95°]", "O": "1 Al at 1.88 Å, 1 Ir at 1.95 Å and 1 Pt at 2.02 Å"}, "shortest_distances_of_other_pairs_Å": {"Al–Ir": 2.85, "Pt–Al": 3.55, "Pt–Ir": 3.55}, "lowest_mixture_of_other_formulas": [{"formula": "AlIrO4", "space_group": "I4_1md", "share_of_atoms": 0.667, "formation_energy_eV_per_atom": -1.879, "structure_is_from": "Alexandria"}, {"formula": "PtO2", "space_group": "Pnnm", "share_of_atoms": 0.333, "formation_energy_eV_per_atom": -0.625, "structure_is_from": "the Materials Project"}], "energy_above_that_mixture_meV_per_atom": 84}, "structure": {"cell": {"a": 4.941, "c": 8.453}, "sites": [["Pt", "2b", 0, 0, 0], ["Al", "2c", "1/3", "2/3", 0.25], ["Ir", "2d", "2/3", "1/3", 0.25], ["O", "12i", 0.0119, 0.3519, 0.1283]], "relaxed_in": "r²SCAN", "before_relaxation": {"source": "a calculated one from the Alexandria database", "space_group": "P-31c", "cell": {"a": 5.004, "c": 8.529}, "sites": [["Pt", "2b", 0, 0, 0], ["Al", "2c", "1/3", "2/3", 0.25], ["Ir", "2d", "2/3", "1/3", 0.25], ["O", "12i", 0.0122, 0.3539, 0.1281]]}}, "notes_on_the_results": {"notes": ["Through its 6 O, Pt shares corners with 6 Al and 6 Ir. Through its 6 O, Al shares edges with 3 Ir, and corners with 6 Pt. Through its 6 O, Ir shares edges with 3 Al, and corners with 6 Pt.", "The Ir ions lie on a symmetry axis and, by a rough count from the net moment, may have their d level partly filled. Uniform strains that split it led to no clearly lower state, but no run started from a Jahn–Teller distortion that alternates from ion to ion. So r²SCAN could have missed a gap that needs such a distortion, or an order of the orbitals or charges.", "The run with the coupling was started afresh, and also from larger moments. The starts ended within 0.1 meV per atom of each other, and the first is given.", "With spin–orbit coupling, Ir's spin density can point many ways within each atom, and r²SCAN has no unique form for that. The run with it takes the locally collinear form, which follows the spin's direction at each point. The gap and Ir's spin can depend strongly on that choice, and on the code. The projected form, which is our DFT code's default and takes only the spin along one axis, tends to give narrower gaps, and the multicollinear form wider ones. None is known to be the most accurate. We haven't tested this form's energies or densities of states against another code."]}, "run_times": {"relaxation_and_ground_state": ["The learned potential PET-MAD, first guess at the structure, which DFT may not use (18 atoms): 14 s on 4 vCPUs (AMD EPYC).", "Our DFT code, r²SCAN single point, 6 runs (18 atoms): from 6 s (75 k-points, spin-polarised) to 21 s (144 k-points, spin-polarised, light settings) on 4 vCPUs, summing to 81 s.", "Our DFT code, r²SCAN single point, 12 runs (spin-polarised): from 6 s (18 atoms, 196 k-points, light settings) to 44 s (36 atoms, 300 k-points) on 16 vCPUs (AMD EPYC), summing to 3.1 min.", "Our DFT code, r²SCAN relaxation, 2 runs (spin-polarised): 11 s (18 atoms, 320 k-points, 6 steps) and 29 s (36 atoms, 108 k-points, 5 steps) on 16 vCPUs (AMD EPYC).", "Our DFT code, r²SCAN single point with band energies, 3 runs (18 atoms, 600 k-points, spin-polarised): from 14 s (bands at 19 k-points) to 33 s (bands at 151 k-points) on 16 vCPUs (AMD EPYC), summing to 62 s.", "Our DFT code, r²SCAN single point (18 atoms, 144 k-points, with the density of states on a finer mesh, spin-polarised): 47 s on 4 vCPUs (Intel Xeon).", "Our DFT code, r²SCAN+SOC single point, 2 runs (18 atoms, 144 k-points, with the density of states on a finer mesh): 7.5 to 13 min each on 4 vCPUs (Intel Xeon).", "Together these used 2.8 vCPU-hours."]}}